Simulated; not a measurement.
{"formula": "LuB6O9(OH)3", "space_group": "R3c", "property": "relaxed structure and formation energy", "method": {"name": "r²SCAN", "program": "dft", "known_error": "On oxides and halides in our tests, it missed measured formation enthalpies by 0.07 eV per atom and volumes by 1% on average. Its competing phases and elements may have used any of our builds. Put on one zero, their energies agreed within 0.13 meV per atom in nine of ten, but about one magnetic run in fifty ended in another state."}, "notes": ["A learned potential took the relaxation's first steps, and DFT finished it. No distortion of lower symmetry was looked for, except any that an order of spins or orbitals brings, so the crystal may be unstable against one.", "The hull is built from a list of measured and predicted phases of these elements, in the same method. Most of those were relaxed by a learned potential and then loosely by DFT, which in a few left the potential's cell as it was.", "A label such as B1 counts that element's sites, in the structure's order.", "Our list of phases has no other structure of this formula, so none was compared.", "The gap in r²SCAN is typically 20 to 30% too narrow, by our tests."], "structure": {"cell": {"a": 8.379, "c": 20.381}, "sites": [["Lu", "6a", 0, 0, 0.0004], ["H", "18b", 0.0983, 0.5413, 0.0531], ["B", "18b", 0.0074, 0.2967, 0.5826], ["B", "18b", 0.1006, 0.4207, 0.8], ["O", "18b", 0.0555, 0.2268, 0.9258], ["O", "18b", 0.0856, 0.2218, 0.0814], ["O", "18b", 0.0879, 0.3462, 0.1837], ["O", "18b", 0.1329, 0.3344, 0.3004]], "relaxed_in": "r²SCAN", "before_relaxation": {"source": "a guess, made by putting other elements into another crystal's structure, and relaxing or resizing it with learned potentials", "space_group": "R3c", "cell": {"a": 8.411, "c": 20.271}, "sites": [["Lu", "6a", 0, 0, 0], ["H", "18b", 0.0966, 0.542, 0.0533], ["B", "18b", 0.0085, 0.2961, 0.5826], ["B", "18b", 0.1018, 0.4214, 0.8], ["O", "18b", 0.0527, 0.2256, 0.9259], ["O", "18b", 0.0847, 0.2201, 0.0811], ["O", "18b", 0.0875, 0.3468, 0.1835], ["O", "18b", 0.1334, 0.3363, 0.3008]]}}, "values": {"formation_energy_eV_per_atom": -2.467, "energy_above_hull_meV_per_atom": 0, "cohesive_energy_eV_per_atom": 6.22, "band_gap_eV": 6.7, "gap_is_direct": false, "least_direct_gap_eV": 6.72, "density_g_per_cm3": 3.5, "volume_Å3_per_atom": 9.39, "magnetic_order": "none", "dimensions_of_bonding": 3, "is_polar": true, "nearest_neighbours_Å": {"H–O": 0.98, "B–O": 1.36, "Lu–O": 2.29}, "neighbours": {"Lu": "9 O (3 at 2.29, 3 at 2.32 and 3 at 2.46 Å)", "H": "1 O at 0.98 Å, facing 1 O at 1.91 Å (O–H···O 148°)", "B1": "4 O (1 at 1.46, 2 at 1.47 and 1 at 1.50 Å)", "B2": "3 O (1 at 1.36, 1 at 1.37 and 1 at 1.38 Å)", "O1": "1 H at 0.98 Å, 1 B at 1.46 Å and 1 Lu at 2.29 Å", "O2 and O3": "2 B at 1.37 to 1.50 Å (124 to 132° apart) and 1 Lu at 2.32 to 2.46 Å", "O4": "2 B at 1.36 and 1.47 Å (120° apart)"}, "lowest_mixture_of_other_formulas": [{"formula": "HBO2", "space_group": "P2_1/c", "share_of_atoms": 0.545, "formation_energy_eV_per_atom": -2.009, "structure_is_from": "the Materials Project"}, {"formula": "LuB3O6", "space_group": "Pnma", "share_of_atoms": 0.455, "formation_energy_eV_per_atom": -2.964, "structure_is_from": "the Materials Project"}], "energy_above_that_mixture_meV_per_atom": -24}, "notes_on_the_results": {"notes": ["Through its 9 O, Lu shares edges with 3 B, and corners with 9 B. Through its 4 O, B1 shares an edge with 1 Lu, and corners with 1 Lu and 3 B (B–O–B 120 to 132°). Through its 3 O, B2 shares corners with 2 Lu and 3 B (B–O–B 120 to 132°).", "The formation energy is relative to hcp Lu (ferromagnetic in r²SCAN, unlike the real metal; the moments lower that metal by about 25 meV per Lu atom), H₂ molecules, α-rhombohedral B and O₂ molecules.", "The relaxed crystal is itself among the listed phases, one built by analogy with a form of YH₃B₆O₁₂.", "No moments survive from a start with parallel spins.", "The band gap is indirect, from a point near k = (0.14, 0.14, 0) to Γ. At their nearest, the two edges' k-points lie 0.21 Å⁻¹ apart. The least direct gap lies at Γ. Here k is in the reciprocal axes of the conventional cell."]}, "run_times": {"relaxation_and_ground_state": ["The learned potential PET-MAD, first guess at the structure, which DFT may not use (44 atoms): 20 s on 4 vCPUs (AMD EPYC).", "r²SCAN single point, 2 runs (44 atoms): 19 s (98 k-points) and 20 s (3×3×3 k-mesh, spin-polarised) on 16 vCPUs (Intel Xeon).", "r²SCAN relaxation (44 atoms, 3×3×3 k-mesh, 5 steps): 15 s on 16 vCPUs (Intel Xeon).", "r²SCAN single point with band energies, 2 runs (44 atoms, 3×3×3 k-mesh): 10 s (bands at 11 k-points) and 22 s (bands at 36 k-points) on 16 vCPUs (Intel Xeon).", "Together these used 24 vCPU-minutes."]}}